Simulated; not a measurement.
{"series": "Ru through sheets with one metal vacancy", "what_changes": "the sheet", "about": "These values are gathered from the members' own records, and the series may have further members that aren't given here. A pair of members is compared in the methods that have both. The methods disagree on it if two put it in opposite orders, each by more than any stated margin, and it's otherwise too close to tell if one is within that margin. Signs are counted likewise. A percentage is null where the mean size is within the margin. Agreement between methods doesn't show that they're right.", "quantities": [{"quantity": "the barrier for one neutral atom to pass through, from where it lands on the upper face (0 where it falls into the opening; a low one can hide a deep trap, as it leaves out the energy to get away), in eV", "methods_and_checks": ["Plane-wave PAW DFT in our DFT code, on a neutral, free-standing sheet. r²SCAN+rVV10 (in TaS₂ and NbS₂, rev-vdW-DF2) relaxed the minima and paths, which the learned potential PET-MAD-S 1.6 proposed, and the other functionals are single points at its structures. The barriers are unchecked, as we found no measured one for a metal's passage through a known opening. Against related measurements, mostly on supported sheets or bulk crystals, r²SCAN+rVV10 missed two of our marks. Taking a top under the free atom's energy plus 0.3 eV as passable, it gave 4 of 5 reported outcomes (3 of them inferred with DFT's help), but not the only one that was blocked, Au at bilayer silica. For K on graphene it gave a binding 46% (0.46 eV) stronger, and a height just over 7% lower, than those on graphite, against marks of 25% and 7%. It met our marks on 6 bond lengths in graphene's holes (1.2% off on average; 4 are EXAFS fits of N-doped carbon powders) and on adatoms' sites and magnetism (5 of 6 right, but not Co's site). The search can miss a lower path or minimum. A second one, with other random starts and twice the effort, moved 5 of 58 random cases' barriers by over 0.1 eV: one down by 0.4 eV (53%), and four up by 8 to 14%. Another learned potential led DFT to a barrier over 0.1 eV lower in 2 of 27 (by 4 to 5%), and to such a deeper minimum in 1 of 28 (by 7% of its binding). Cells about twice as large moved 10 barriers by 0.05 eV on average (1.5% of their mean, but 45% of the smallest), and their binding energies by up to 7%, though the cases that depend most on the k-mesh weren't among them. In 4 cases VASP, on the same structures, differed by up to 0.02 eV in the barrier (at most 8%) and up to 0.13 eV in the binding energy (29% of that one)."], "members": [{"member": "monolayer 1H-MoSe₂", "note": "From above the atom relaxes as far as it does from below, so no barrier was found on the way in. What holds it back is the depth of its minimum. Another drop stopped further out, at a height of 2.5 Å and 5.2 eV higher in r²SCAN+rVV10, and the hop in from there wasn't climbed. In r²SCAN+rVV10 the opening holds the atom 8.0 eV more tightly than the perfect sheet does, so getting away costs more than passing.", "r²SCAN+rVV10": 0.0}, {"member": "monolayer 1H-MoS₂", "note": "A trap lies on the path, out of which the atom has to climb about 5.2 eV in r²SCAN+rVV10, more than the barrier from above. In r²SCAN+rVV10 the opening holds the atom 8.3 eV more tightly than the perfect sheet does, so getting away costs more than passing.", "r²SCAN+rVV10": 0.19, "HSE06+rVV10": 0.26, "rev-vdW-DF2": 0.18, "RPBE": 0.22}, {"member": "monolayer 1H-MoTe₂", "note": "From above the atom relaxes as far as it does from below, so no barrier was found on the way in. What holds it back is the depth of its minimum. Another drop stopped further out, at a height of 2.7 Å and 4.8 eV higher in r²SCAN+rVV10, and the hop in from there wasn't climbed. In r²SCAN+rVV10 the opening holds the atom 6.7 eV more tightly than the perfect sheet does, so getting away costs more than passing.", "r²SCAN+rVV10": 0.0}, {"member": "monolayer 1H-TaS₂", "note": "From above the atom relaxes as far as it does from below, so no barrier was found on the way in. What holds it back is the depth of its minimum. Another drop stopped further out, at a height of 2.2 Å and 5.0 eV higher in rev-vdW-DF2, and the hop in from there wasn't climbed. In rev-vdW-DF2 the opening holds the atom 6.3 eV more tightly than the perfect sheet does, so getting away costs more than passing.", "rev-vdW-DF2": 0.0}, {"member": "monolayer 1H-WSe₂", "note": "A trap lies on the path, out of which the atom has to climb about 5.7 eV in r²SCAN+rVV10, more than the barrier from above. On the way from below the atom meets a trap, out of which it has to climb about 5.7 eV in r²SCAN+rVV10, more than the barrier from that side. In r²SCAN+rVV10 the opening holds the atom 8.0 eV more tightly than the perfect sheet does, so getting away costs more than passing. The program couldn't confirm that the top is a first-order saddle.", "r²SCAN+rVV10": 0.37, "HSE06+rVV10": 0.36, "rev-vdW-DF2": 0.34, "RPBE": 0.38}, {"member": "monolayer 1H-WS₂", "note": "A trap lies on the path, out of which the atom has to climb about 5.1 eV in r²SCAN+rVV10, more than the barrier from above. In r²SCAN+rVV10 the opening holds the atom 7.9 eV more tightly than the perfect sheet does, so getting away costs more than passing.", "r²SCAN+rVV10": 0.14, "HSE06+rVV10": 0.23, "rev-vdW-DF2": 0.13, "RPBE": 0.17}, {"member": "monolayer 1T-PtSe₂", "note": "A trap lies on the path, out of which the atom has to climb about 3.2 eV in r²SCAN+rVV10, more than the barrier from above. On the way from below the atom meets a trap, out of which it has to climb about 5.8 eV in r²SCAN+rVV10, more than the barrier from that side. In r²SCAN+rVV10 the cell's moment is 0 μB at the upper landing and 2 at the top, so the barrier assumes that the spin changes freely on the way. The finer k-mesh moved r²SCAN+rVV10's binding energy from 8.54 to 8.96 eV, so it probably depends on the cell's size too.", "r²SCAN+rVV10": 0.92, "HSE06+rVV10": 0.7, "rev-vdW-DF2": 1.14, "RPBE": 1.16}], "agreement": {"margin": 0.1, "all methods": {"on_each_member's_sign": {"agree": 4, "disagree": 0}, "on_each_pair's_order": {"agree": 4, "disagree": 0, "too_close_to_tell": 2}}, "rev-vdW-DF2 against r²SCAN+rVV10": {"on_each_member's_sign": {"agree": 4, "disagree": 0}, "on_each_pair's_order": {"agree": 5, "disagree": 0, "too_close_to_tell": 1}, "mean_difference": 0.0425, "mean_absolute_difference_as_percent_of_the_mean_size": 16.7, "mean_absolute_difference_in_changes_between_members_as_percent_of_their_mean_size": 29.8}, "HSE06+rVV10 against r²SCAN+rVV10": {"on_each_member's_sign": {"agree": 4, "disagree": 0}, "on_each_pair's_order": {"agree": 4, "disagree": 0, "too_close_to_tell": 2}, "mean_difference": -0.0175, "mean_absolute_difference_as_percent_of_the_mean_size": 24.1, "mean_absolute_difference_in_changes_between_members_as_percent_of_their_mean_size": 40.1}, "RPBE against r²SCAN+rVV10": {"on_each_member's_sign": {"agree": 4, "disagree": 0}, "on_each_pair's_order": {"agree": 5, "disagree": 0, "too_close_to_tell": 1}, "mean_difference": 0.0775, "mean_absolute_difference_as_percent_of_the_mean_size": 19.1, "mean_absolute_difference_in_changes_between_members_as_percent_of_their_mean_size": 27.4}}}, {"quantity": "the atom's binding energy in the deepest minimum that was found at the opening with the sheet's atoms in their places, from the free atom (positive where it binds), in eV", "methods_and_checks": ["Plane-wave PAW DFT in our DFT code, on a neutral, free-standing sheet. r²SCAN+rVV10 (in TaS₂ and NbS₂, rev-vdW-DF2) relaxed the minima and paths, which the learned potential PET-MAD-S 1.6 proposed, and the other functionals are single points at its structures. The barriers are unchecked, as we found no measured one for a metal's passage through a known opening. Against related measurements, mostly on supported sheets or bulk crystals, r²SCAN+rVV10 missed two of our marks. Taking a top under the free atom's energy plus 0.3 eV as passable, it gave 4 of 5 reported outcomes (3 of them inferred with DFT's help), but not the only one that was blocked, Au at bilayer silica. For K on graphene it gave a binding 46% (0.46 eV) stronger, and a height just over 7% lower, than those on graphite, against marks of 25% and 7%. It met our marks on 6 bond lengths in graphene's holes (1.2% off on average; 4 are EXAFS fits of N-doped carbon powders) and on adatoms' sites and magnetism (5 of 6 right, but not Co's site). The search can miss a lower path or minimum. A second one, with other random starts and twice the effort, moved 5 of 58 random cases' barriers by over 0.1 eV: one down by 0.4 eV (53%), and four up by 8 to 14%. Another learned potential led DFT to a barrier over 0.1 eV lower in 2 of 27 (by 4 to 5%), and to such a deeper minimum in 1 of 28 (by 7% of its binding). Cells about twice as large moved 10 barriers by 0.05 eV on average (1.5% of their mean, but 45% of the smallest), and their binding energies by up to 7%, though the cases that depend most on the k-mesh weren't among them. In 4 cases VASP, on the same structures, differed by up to 0.02 eV in the barrier (at most 8%) and up to 0.13 eV in the binding energy (29% of that one)."], "members": [{"member": "monolayer 1H-MoSe₂", "r²SCAN+rVV10": 10.48, "HSE06+rVV10": 10.57, "rev-vdW-DF2": 10.77, "RPBE": 9.48}, {"member": "monolayer 1H-MoS₂", "r²SCAN+rVV10": 11.2, "HSE06+rVV10": 11.5, "rev-vdW-DF2": 11.38, "RPBE": 10.04}, {"member": "monolayer 1H-MoTe₂", "r²SCAN+rVV10": 9.4, "HSE06+rVV10": 9.34, "rev-vdW-DF2": 9.76, "RPBE": 8.56}, {"member": "monolayer 1H-TaS₂", "rev-vdW-DF2": 11.64, "r²SCAN+rVV10": 11.39, "RPBE": 10.48}, {"member": "monolayer 1H-WSe₂", "note": "The program couldn't confirm that the top is a first-order saddle.", "r²SCAN+rVV10": 10.2, "HSE06+rVV10": 10.4, "rev-vdW-DF2": 10.42, "RPBE": 9.14}, {"member": "monolayer 1H-WS₂", "r²SCAN+rVV10": 10.43, "HSE06+rVV10": 10.58, "rev-vdW-DF2": 10.62, "RPBE": 9.29}, {"member": "monolayer 1T-PtSe₂", "note": "The finer k-mesh moved r²SCAN+rVV10's binding energy from 8.54 to 8.96 eV, so it probably depends on the cell's size too.", "r²SCAN+rVV10": 8.96, "HSE06+rVV10": 8.72, "rev-vdW-DF2": 8.74, "RPBE": 7.66}], "agreement": {"margin": 0.1, "all methods": {"on_each_member's_sign": {"agree": 7, "disagree": 0}, "on_each_pair's_order": {"agree": 20, "disagree": 0, "too_close_to_tell": 1}}, "rev-vdW-DF2 against r²SCAN+rVV10": {"on_each_member's_sign": {"agree": 7, "disagree": 0}, "on_each_pair's_order": {"agree": 20, "disagree": 0, "too_close_to_tell": 1}, "mean_difference": 0.181, "mean_absolute_difference_as_percent_of_the_mean_size": 2.4, "mean_absolute_difference_in_changes_between_members_as_percent_of_their_mean_size": 18.1}, "RPBE against r²SCAN+rVV10": {"on_each_member's_sign": {"agree": 7, "disagree": 0}, "on_each_pair's_order": {"agree": 20, "disagree": 0, "too_close_to_tell": 1}, "mean_difference": -1.06, "mean_absolute_difference_as_percent_of_the_mean_size": 10.3, "mean_absolute_difference_in_changes_between_members_as_percent_of_their_mean_size": 18.1}, "HSE06+rVV10 against r²SCAN+rVV10": {"on_each_member's_sign": {"agree": 6, "disagree": 0}, "on_each_pair's_order": {"agree": 14, "disagree": 0, "too_close_to_tell": 1}, "mean_difference": 0.0733, "mean_absolute_difference_as_percent_of_the_mean_size": 1.7, "mean_absolute_difference_in_changes_between_members_as_percent_of_their_mean_size": 24.1}}}]}